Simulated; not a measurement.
{"formula": "YbIr2", "space_group": "Fd-3m", "property": "a calculation that gave no result", "of": {"calculation": "a slab", "settings": {"faces": 3, "most_electrons": 2100, "hybrid_electrons": 1200, "states": true, "thickness": 12, "hybrid": false}, "face": "(3 1 1)", "cut": "2 of 2"}, "method": {"name": "a slab, for the crystal as relaxed in r²SCAN", "program": "dft"}, "notes": ["The remaining notes are on the crystal's structure and ground state.", "r²SCAN binds trivalent Yb too weakly, by about 0.6 eV for each Yb atom beyond its usual error, and divalent YbCl₂ by 0.4, in our tests against measurement. It also puts Yb's filled 4f levels too high, which narrows the gap of a compound of divalent Yb or closes it."], "caution": "Some of these results are doubtful; see the notes after them.", "structure": {"origin_choice": 2, "cell": {"a": 7.498}, "sites": [["Yb", "8a", 0.125, 0.125, 0.125], ["Ir", "16d", 0.5, 0.5, 0.5]], "relaxed_in": "r²SCAN", "starting_structure": "a measured one from the Crystallography Open Database"}, "ground_state": {"method": "r²SCAN", "program": "dft", "energy_above_hull_meV_per_atom": 0, "magnetic_order": "antiferromagnetic"}, "notes_on_the_results": {"notes": ["Those differ slightly, which adds to the error of any difference between the runs, and can by itself fail a check.", "The slab of (3 1 1) gave no values. A run needed more time or memory than it was given.", "The remaining notes are on the crystal's structure and ground state.", "DFT often gives a metal weak moments that the real one lacks, so this one's may not be real.", "Spin–orbit coupling takes the ground state's density of states at the Fermi level from 1.95 to 2.89 per eV per atom. So large a change may come from a sharp peak, and is then unreliable.", "Spin–orbit coupling takes the ground state's largest spin moment from 0.43 to 0.23 μB."]}, "run_times": {"this_calculation": ["The learned potential PET-OMat, first guess at the structure, which DFT may not use (12 atoms): 11 s on 4 vCPUs (AMD EPYC).", "The learned potential PET-OMat, screening and relaxations of candidate slabs, 3 runs (at most 96 atoms): from 57 s (1 face) to 2.5 min (7 faces) on 16 vCPUs (AMD EPYC), summing to 4.5 min.", "r²SCAN relaxation in a fixed cell, 2 runs (36 atoms, 28 k-points, spin-polarised, cell with vacuum): 7.8 min (6 steps) and 15 min (7 steps) on 16 vCPUs (AMD EPYC).", "r²SCAN single point, 5 runs (spin-polarised): from 2.9 min (12 atoms, 990 k-points) to 21 min (36 atoms, 66 k-points, cell with vacuum) on 16 vCPUs (AMD EPYC), summing to 37 min.", "r²SCAN relaxation in a fixed cell, with its SCF unconverged, 7 runs (spin-polarised, cell with vacuum): from 9.0 min (24 atoms, 49 k-points) to 5.0 h (72 atoms, 21 k-points) on 16 vCPUs (AMD EPYC), summing to 15 h.", "r²SCAN relaxation in a fixed cell, out of memory, 3 runs (spin-polarised, cell with vacuum): from 6 s (72 atoms, 21 k-points) to 9 s (48 atoms, 28 k-points) on 32 vCPUs (AMD EPYC), summing to 22 s.", "r²SCAN relaxation in a fixed cell, unfinished (72 atoms, 21 k-points, spin-polarised, cell with vacuum): 5.2 h on 16 vCPUs (AMD EPYC).", "r²SCAN relaxation in a fixed cell, unfinished (36 atoms, 28 k-points, spin-polarised, cell with vacuum): 5.0 h on 32 vCPUs (AMD EPYC).", "r²SCAN relaxation in a fixed cell (24 atoms, 49 k-points, spin-polarised, cell with vacuum, 6 steps): 70 min on 16 vCPUs (AMD EPYC).", "r²SCAN single point, with its SCF unconverged (24 atoms, 121 k-points, spin-polarised, cell with vacuum): 16 min on 16 vCPUs (AMD EPYC).", "r²SCAN single point (24 atoms, 121 k-points, spin-polarised, cell with vacuum): 38 min on 32 vCPUs (Intel Xeon).", "Together these used 551 vCPU-hours."]}}